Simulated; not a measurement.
{"formula": "Li5TaO5", "space_group": "C2/m", "property": "point defect", "of": {"defect": "interstitial H"}, "method": {"name": "HSE06 supercell at one k-point, with the atoms held where r²SCAN left them after a search in PBEsol, and corrected for its size", "program": "VASP 6.6.1, with our DFT code for the band gap and the permittivities, and pydefect 0.10.1 for the correction", "known_error": "Hydrogen's levels were 0.09 eV from measured ones on average in eight semiconductors, though in wide gaps it came out deep where a shallow state is also seen."}, "notes": ["Charges from +1 to −1 were calculated, in a supercell of 88 atoms whose images lie 9.7 Å apart. There, at one mean-value k-point, away from Γ, VASP relaxed eleven defect structures with PBEsol, and then, with r²SCAN, the best at each charge that the defect held. A relaxation stops, often at its first step in the second functional, once it is predicted to gain under 4 meV more in the first or 8 meV in the second, and that gain is counted. One that runs out of steps may have up to 50 meV left. The size correction (after Kumagai and Oba) uses a static permittivity of 12 to 33 by axis.", "Only its likeliest places were calculated, so a lower one may have been missed. Only the nearest neighbours are listed, so longer bonds may be left out.", "In such a compound of Ta, HSE06's gap may be too wide as well as too narrow, and the levels' depths err with it.", "The remaining notes are on the crystal's structure and ground state.", "In a wide-gap oxide of Ti, V, Nb, Ta, Mo or W, the gap in r²SCAN is typically 0 to 15% below the measured edge of absorption, by our tests."], "caution": "The crystal's structure or ground state is in some doubt; see the notes after the results.", "structure": {"cell": {"a": 9.709, "b": 3.993, "c": 5.794, "beta": 108.64}, "sites": [["Li", "2a", 0, 0, 0], ["Li", "4i", 0.2856, 0, 0.1535], ["Li", "4i", 0.3081, 0, 0.6393], ["Ta", "2c", 0, 0, 0.5], ["O", "2d", 0, 0.5, 0.5], ["O", "4i", 0.1459, 0, 0.3265], ["O", "4i", 0.1569, 0, 0.8177]], "relaxed_in": "r²SCAN", "starting_structure": "a calculated one from the Materials Project"}, "values": {"host_band_gap_eV": 5.37, "stable_charges": [1, -1], "transition_levels": [{"charges": "+1/-1", "above_valence_band_eV": 3.3, "below_conduction_band_eV": 2.06}]}, "ground_state": {"method": "r²SCAN", "program": "our DFT code", "energy_above_hull_meV_per_atom": 4, "magnetic_order": "none"}, "notes_on_the_results": {"notes": ["VASP then ran HSE06 on four of the defect's structures and on the perfect cell, with the atoms held. Those are the states that were stable in r²SCAN or might become so, and the hybrid hasn't tested any other charge. The valence-band top is the perfect cell's highest level, moved by r²SCAN's step from its k-point to the true top, and the gap of 5.4 eV is HSE06's by our DFT code. These values leave out spin–orbit coupling, which narrows the ground state's gap by 0.05 eV.", "As the Fermi level rises through the gap, the defect's charge goes from +1 to −1. (+1/−1) lies 3.30 eV above the valence-band top and 2.06 eV below the conduction-band bottom. It takes more than one electron at once (negative U), and there the charge 0 lies 1.76 eV higher.", "Counting from the valence-band top, the study from r²SCAN's energies, in the same gap, has (+1/−1) at 3.18 eV.", "At a charge of +1, it has 1 O at 0.97 Å. At a charge of −1, it has 4 Li at 1.78 to 2.07 Å.", "The remaining notes are on the crystal's structure and ground state.", "Learned potentials relaxed some other structures of this formula and put them higher, and DFT didn't calculate them, so one may still be lower."]}, "run_times": {"this_property": ["Our DFT code, r²SCAN single point (11 atoms, 100 k-points): 6 s on 4 vCPUs (AMD EPYC).", "Our DFT code, HSE06 single point with band energies (11 atoms, 50 k-points, bands at 5 k-points): 25 s on 16 vCPUs (AMD EPYC).", "Our DFT code, r²SCAN single point with band energies (11 atoms, 240 k-points, bands at 4 k-points): 8 s on 4 vCPUs (AMD EPYC).", "Our DFT code, r²SCAN DFPT Γ-point phonons, permittivity and Born charges with their ground state (11 atoms, 100 k-points, further k-points of its own for the field's response): 19 s on 16 vCPUs (AMD EPYC).", "pydefect, finite-size charge corrections, 17 runs: 2 to 7 s each on 4 vCPUs (AMD EPYC), summing to 53 s.", "Its runs, timed or not, include those on the perfect crystal, and the semilocal search for the defect's structures."]}}